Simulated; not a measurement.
{"molecule": "MoOF2", "what": "How difluorooxomolybdenum ionises, takes up an electron and breaks into ions, in the gas", "formula": "F2MoO", "about": "Each species is calculated as one molecule in vacuum, in its lowest form found. Molecules are chosen to fill series, and some have never been made.", "series": ["The ions of MOF2, in the gas", "The ions of MoF2X (X doubly bound), in the gas", "The ions of Mo(O)X2, in the gas", "The ions of MoOₙF2, in the gas", "The ions of MoOFₙ, in the gas", "Ions by the loss of O from MOF2, in the gas", "Ions by the loss of X from MoF2X (X doubly bound), in the gas", "Ions by the loss of O from Mo(O)X2, in the gas", "Ions by the loss of O from MoOFₙ, in the gas", "Ions by the loss of F from MOF2, in the gas", "Ions by the loss of F from MoF2X (X doubly bound), in the gas", "Ions by the loss of X from Mo(O)X2, in the gas", "Ions by the loss of F from MoOₙF2, in the gas", "Ions by the loss of F from MoOFₙ, in the gas"], "method": {"program": "PySCF 2.15.1, with density fitting. Our own code converges most of its orbitals, by direct minimisation, moves the atoms, and does some of its sums in a faster order.", "structures": "Relaxed in ωB97X-D3(BJ) and def2-TZVP (def2-SVP on C and H past 12 atoms), with core potentials beyond Kr, and with diffuse s and p functions for an anion. Differences of its forces gave the harmonic vibrations. Hirshfeld's charges and spins rest on spherical, spin-restricted Hartree–Fock atoms in their ground configurations, with fractional fillings.", "search": "A neutral's shapes, conformers and spins were searched with the learned potential OrbMol-v2, and then with DFT. Each ion was relaxed in its likely spins, first in def2-SVP, from the neutral's structure, from forms that the potential proposed and, with up to 8 atoms, from stretched and bent ones. It's the lowest form that any start reached, even if its bonds changed. Other isomers weren't searched for, and may lie lower.", "energies": "Differences of single points on those structures, with all electrons and scalar relativity (X2C), in x2c-TZVPPall with diffuse s, p and d functions (on H, x2c-TZVPall with a diffuse s). Each electronic state is the lowest found in ωB97X-D3(BJ), and the other methods start from it. Open shells are unrestricted, and so is a singlet where that was found to lower it. The main method is ωB97M-V, whose VV10 term is added after convergence, and B2GP-PLYP is a double hybrid. Each species has the spin that is lowest in ωB97M-V, unless all three other functionals put another lower. PBE0, and r²SCAN more so, tend to spread a hole or an extra electron too widely, which makes such ions too stable. An anion counts only if it holds its electron, in ωB97M-V and at its own structure, since the energy of one that doesn't depends on the basis.", "CCSD(T)": "On BHandHLYP's determinant of the same state, in x2c-QZVPPall with diffuse s to f functions (on H, x2c-TZVPPall with diffuse s and p). The empty orbitals are cut to the natural ones with fillings over about 10⁻⁴, and MP2 adds the rest. The valence is correlated, with the outer core of groups 1 to 12 and the filled d shell of groups 13 and 14. It isn't extrapolated to a complete basis.", "shared_terms": "Every method's value includes the same spin–orbit shift, from two-component X2C with Boettger's screening, in a split-valence basis, with 30% exact and 70% non-collinear Slater exchange, whose spin part is scaled where a transition metal's spin would otherwise change. In tests that scaling itself lowered a state by up to 0.14 eV (2% of an ionisation energy), and which states had it isn't recorded. The shift can also miss much of a degenerate level's lowering, which matters most in small radicals of heavy metals. Adiabatic values and thresholds are for 0 K, with the same unscaled zero-point energies. Vertical ones have none. An affinity is positive where the anion lies below the neutral.", "neutrals_whose_search_was_refined_in_PBE0-D3(BJ)_in_dft": ["MoOF2", "MoF2", "MoOF"]}, "checks_against_measurements": ["On 24 measured vertical ionisation energies of transition metals' compounds (d⁰ and d¹⁰ halides and oxides, metallocenes and two carbonyls), ωB97M-V is off by a mean of 0.22 eV (2.3%), which passes the limit of 5% that was set beforehand, as do its trends. It had no case like this one, so this counts as unchecked.", "On 23 measured adiabatic ionisation energies of transition metals' compounds (small oxides, carbonyls, Cp compounds and three monofluorides), ωB97M-V is off by a mean of 0.22 eV (2.9%), which passes the limit of 5% that was set beforehand, as do its trends. It had no case like this one, so this counts as unchecked.", "On 36 measured adiabatic electron affinities of transition metals' compounds (mostly oxides and carbonyls, with only two halides), ωB97M-V is off by a mean of 0.20 eV (9.8%), which passes the limit of 12% that was set beforehand, as do its trends. It had no case like this one, so this counts as unchecked.", "On 14 measured vertical detachment energies (two thirds of them of metal halides' closed-shell anions), ωB97M-V is off by a mean of 0.13 eV (2.7%), but that is too few to judge. It gave no value for 1 more. Its mean signed error is -2.0%, and its largest is 0.22 eV. Its differences between related molecules are 17% off, and 5 of the 5 that are clearly not zero have the right sign. The other methods' mean errors are PBE0-D3(BJ) 11.1% on 14, r²SCAN-D4 15.0% on 14, B2GP-PLYP-D3(BJ) 5.4% on 14, CCSD(T) 1.2% on 14.", "On 16 measured thresholds of dissociative ionisation (of halomethanes, three hydrides and three carbonyls), ωB97M-V is off by a mean of 0.25 eV (2.1%), which passes the limit of 3% that was set beforehand, as do its trends. It had no case like this one, so this counts as unchecked.", "Vertical affinities and the other thresholds have no check of their own."], "check_of_the_search": "120 of these molecules, of up to 25 atoms, were drawn at random and calculated again from other starts, with twice the search. Of 63 main-group ones, 59 kept their ionisation energies and adiabatic affinity within 0.05 eV (about 0.5% of an ionisation energy), and in 1 a value changed by over 0.2 eV or only one search found the ion. Of 57 with a transition metal, 54 kept their ionisation energies and adiabatic affinity within 0.05 eV (about 0.5% of an ionisation energy), and in none a value changed by over 0.2 eV or only one search found the ion.", "check_in_a_second_code": "Psi4 1.11 repeated ωB97M-V's single points for 56 small molecules drawn at random, from its own first guess and with no search for the electronic state. Of 99 adiabatic ionisation energies and affinities, 88 agree within 0.02 eV (about 0.2% of an ionisation energy, or 1% of an affinity), and 9 differ by over 0.1 eV. In 8 of those Psi4's total energies are the higher, as they would be if it stopped in a higher state. The median difference is 0.3 meV. ", "doubts": ["Some of these results are doubtful; see the notes after them."], "ionisation": {"vertical_ionisation_energy": {"eV": {"ωB97M-V": 10.11, "PBE0-D3(BJ)": 10.1, "r²SCAN-D4": 9.79, "B2GP-PLYP-D3(BJ)": 9.95, "CCSD(T)": 9.96}, "agreement": "They agree on its sign, and span 0.32 eV (3% of ωB97M-V's).", "of_which_eV": {"spin–orbit": -0.01}}, "adiabatic_ionisation_energy": {"eV": {"ωB97M-V": 9.61, "PBE0-D3(BJ)": 9.57, "r²SCAN-D4": 9.33, "B2GP-PLYP-D3(BJ)": 9.41, "CCSD(T)": 9.54}, "agreement": "They agree on its sign, and span 0.28 eV (3% of ωB97M-V's).", "of_which_eV": {"zero-point": 0.03, "spin–orbit": 0.0}}, "the_ion's_relaxation_from_the_neutral's_structure_in_ωB97M-V_eV": -0.53, "the_orbital_that_is_emptied_in_ωB97M-V": {"percent_on": {"Mo 4d": 77, "F 2p": 19}, "rms_radius_Å": 1.2, "without_that_electron_it_is_a": "doublet"}}, "attachment": {"vertical_electron_affinity": {"eV": {"ωB97M-V": 1.61, "PBE0-D3(BJ)": 1.47, "r²SCAN-D4": 1.42, "B2GP-PLYP-D3(BJ)": 1.55, "CCSD(T)": 1.61}, "agreement": "They agree on its sign, and span 0.19 eV (12% of ωB97M-V's).", "of_which_eV": {"spin–orbit": 0.0}}, "adiabatic_electron_affinity": {"eV": {"ωB97M-V": 1.73, "PBE0-D3(BJ)": 1.55, "r²SCAN-D4": 1.52, "B2GP-PLYP-D3(BJ)": 1.66, "CCSD(T)": 1.73}, "agreement": "They agree on its sign, and span 0.21 eV (12% of ωB97M-V's).", "of_which_eV": {"zero-point": 0.02, "spin–orbit": 0.0}}, "anion's_vertical_detachment_energy": {"eV": {"ωB97M-V": 1.82, "PBE0-D3(BJ)": 1.66, "r²SCAN-D4": 1.59, "B2GP-PLYP-D3(BJ)": 1.72, "CCSD(T)": 1.78}, "agreement": "They agree on its sign, and span 0.23 eV (13% of ωB97M-V's).", "of_which_eV": {"spin–orbit": 0.0}}, "the_ion's_relaxation_from_the_neutral's_structure_in_ωB97M-V_eV": -0.1, "the_extra_electron's_orbital_in_the_relaxed_anion_in_ωB97M-V": {"percent_on": {"Mo 4d": 65, "Mo 5s": 30}, "rms_radius_Å": 1.6, "without_that_electron_it_is_a": "triplet"}}, "breaking": {"a_threshold_is": "The least energy that an electron has to bring, for two parts at rest in their lowest forms. An ion can appear later than that, since no barrier or rate of breaking is calculated, and attachment happens only at the molecule's resonances, which aren't calculated either. A negative threshold means that the step gives out energy. To break a bond into neutrals or an ion pair, an electron usually has to excite the molecule first, which can take several eV more than the energy given. Only the breaks that are listed were calculated, and another, such as one within a ligand or the loss of H2 or HX, may need less.", "breaks": [{"parts": [{"species": "MoF2", "name": "molybdenum difluoride", "spins": {"MoF2": "quintet", "MoF2⁺": "quartet", "MoF2⁻": "sextet"}, "in_ωB97M-V_eV": {"adiabatic ionisation energy": 8.67, "adiabatic electron affinity": 1.29}}, {"species": "O", "name": "oxygen atom", "spins": {"O": "triplet", "O⁺": "quartet", "O⁻": "doublet"}, "in_ωB97M-V_eV": {"adiabatic ionisation energy": 13.79, "adiabatic electron affinity": 1.47}}], "thresholds": [{"bond dissociation energy at 0 K": "MoOF2 → MoF2 + O", "eV": {"ωB97M-V": 6.64, "PBE0-D3(BJ)": 6.55, "r²SCAN-D4": 6.88, "B2GP-PLYP-D3(BJ)": 6.94, "CCSD(T)": 6.87}, "agreement": "They agree on its sign, and span 0.39 eV (6% of ωB97M-V's).", "of_which_eV": {"zero-point": -0.09, "spin–orbit": 0.0}}, {"dissociative ionisation": "e⁻ + MoOF2 → MoF2⁺ + O + 2 e⁻", "eV": {"ωB97M-V": 15.31, "PBE0-D3(BJ)": 15.34, "r²SCAN-D4": 15.77, "B2GP-PLYP-D3(BJ)": 15.69, "CCSD(T)": 15.71}, "agreement": "They agree on its sign, and span 0.46 eV (3% of ωB97M-V's).", "of_which_eV": {"zero-point": -0.08, "spin–orbit": -0.03}, "dissociation_energy_of_MoOF2⁺_into_these_in_ωB97M-V_eV": 5.7}, {"dissociative ionisation": "e⁻ + MoOF2 → MoF2 + O⁺ + 2 e⁻", "eV": {"ωB97M-V": 20.43, "PBE0-D3(BJ)": 20.38, "r²SCAN-D4": 20.57, "B2GP-PLYP-D3(BJ)": 20.59, "CCSD(T)": 20.37}, "agreement": "They agree on its sign, and span 0.22 eV (1% of ωB97M-V's).", "of_which_eV": {"zero-point": -0.09, "spin–orbit": 0.0}, "dissociation_energy_of_MoOF2⁺_into_these_in_ωB97M-V_eV": 10.82}, {"dissociative attachment": "e⁻ + MoOF2 → MoF2⁻ + O", "eV": {"ωB97M-V": 5.36, "PBE0-D3(BJ)": 5.17, "r²SCAN-D4": 5.54, "B2GP-PLYP-D3(BJ)": 5.58, "CCSD(T)": 5.44}, "agreement": "They agree on its sign, and span 0.41 eV (8% of ωB97M-V's).", "of_which_eV": {"zero-point": -0.12, "spin–orbit": 0.0}, "dissociation_energy_of_MoOF2⁻_into_these_in_ωB97M-V_eV": 7.08}, {"dissociative attachment": "e⁻ + MoOF2 → MoF2 + O⁻", "eV": {"ωB97M-V": 5.17, "PBE0-D3(BJ)": 5.19, "r²SCAN-D4": 5.39, "B2GP-PLYP-D3(BJ)": 5.56, "CCSD(T)": 5.48}, "agreement": "They agree on its sign, and span 0.39 eV (8% of ωB97M-V's).", "of_which_eV": {"zero-point": -0.09, "spin–orbit": 0.0}, "dissociation_energy_of_MoOF2⁻_into_these_in_ωB97M-V_eV": 6.9}, {"ion pair": "e⁻ + MoOF2 → MoF2⁺ + O⁻ + e⁻", "eV": {"ωB97M-V": 13.84, "PBE0-D3(BJ)": 13.97, "r²SCAN-D4": 14.28, "B2GP-PLYP-D3(BJ)": 14.32, "CCSD(T)": 14.32}, "agreement": "They agree on its sign, and span 0.48 eV (3% of ωB97M-V's).", "of_which_eV": {"zero-point": -0.08, "spin–orbit": -0.03}}]}, {"parts": [{"species": "MoOF", "name": "fluorooxomolybdenum", "spins": {"MoOF": "quartet", "MoOF⁺": "triplet", "MoOF⁻": "triplet"}, "in_ωB97M-V_eV": {"adiabatic ionisation energy": 8.39, "adiabatic electron affinity": 1.38}}, {"species": "F", "name": "fluorine atom", "spins": {"F": "doublet", "F⁺": "triplet", "F⁻": "singlet"}, "in_ωB97M-V_eV": {"adiabatic ionisation energy": 17.43, "adiabatic electron affinity": 3.34}}], "thresholds": [{"bond dissociation energy at 0 K": "MoOF2 → MoOF + F", "eV": {"ωB97M-V": 5.58, "PBE0-D3(BJ)": 5.44, "r²SCAN-D4": 5.61, "B2GP-PLYP-D3(BJ)": 5.54, "CCSD(T)": 5.51}, "agreement": "They agree on its sign, and span 0.17 eV (3% of ωB97M-V's).", "of_which_eV": {"zero-point": -0.07, "spin–orbit": 0.0}}, {"dissociative ionisation": "e⁻ + MoOF2 → MoOF⁺ + F + 2 e⁻", "eV": {"ωB97M-V": 13.97, "PBE0-D3(BJ)": 13.97, "r²SCAN-D4": 14.22, "B2GP-PLYP-D3(BJ)": 13.96, "CCSD(T)": 14.04}, "agreement": "They agree on its sign, and span 0.26 eV (2% of ωB97M-V's).", "of_which_eV": {"zero-point": -0.05, "spin–orbit": 0.0}, "dissociation_energy_of_MoOF2⁺_into_these_in_ωB97M-V_eV": 4.36}, {"dissociative ionisation": "e⁻ + MoOF2 → MoOF + F⁺ + 2 e⁻", "eV": {"ωB97M-V": 23.01, "PBE0-D3(BJ)": 22.87, "r²SCAN-D4": 23.13, "B2GP-PLYP-D3(BJ)": 22.91, "CCSD(T)": 22.83}, "agreement": "They agree on its sign, and span 0.30 eV (1% of ωB97M-V's).", "of_which_eV": {"zero-point": -0.07, "spin–orbit": 0.0}, "dissociation_energy_of_MoOF2⁺_into_these_in_ωB97M-V_eV": 13.4}, {"dissociative attachment": "e⁻ + MoOF2 → MoOF⁻ + F", "eV": {"ωB97M-V": 4.2, "PBE0-D3(BJ)": 4.31, "r²SCAN-D4": 4.52, "B2GP-PLYP-D3(BJ)": 4.26, "CCSD(T)": 4.14}, "agreement": "They agree on its sign, and span 0.38 eV (9% of ωB97M-V's).", "of_which_eV": {"zero-point": -0.08, "spin–orbit": 0.0}, "dissociation_energy_of_MoOF2⁻_into_these_in_ωB97M-V_eV": 5.93}, {"dissociative attachment": "e⁻ + MoOF2 → MoOF + F⁻", "eV": {"ωB97M-V": 2.25, "PBE0-D3(BJ)": 2.22, "r²SCAN-D4": 2.32, "B2GP-PLYP-D3(BJ)": 2.19, "CCSD(T)": 2.16}, "agreement": "They agree on its sign, and span 0.16 eV (7% of ωB97M-V's).", "of_which_eV": {"zero-point": -0.07, "spin–orbit": 0.0}, "dissociation_energy_of_MoOF2⁻_into_these_in_ωB97M-V_eV": 3.97}, {"ion pair": "e⁻ + MoOF2 → MoOF⁺ + F⁻ + e⁻", "eV": {"ωB97M-V": 10.64, "PBE0-D3(BJ)": 10.75, "r²SCAN-D4": 10.94, "B2GP-PLYP-D3(BJ)": 10.61, "CCSD(T)": 10.7}, "agreement": "They agree on its sign, and span 0.33 eV (3% of ωB97M-V's).", "of_which_eV": {"zero-point": -0.05, "spin–orbit": 0.0}}]}], "notes": ["In ωB97M-V the lowest dissociative ionisation here is e⁻ + MoOF2 → MoOF⁺ + F + 2 e⁻, at 13.97 eV. It's the lowest in the other methods too.", "In ωB97M-V the lowest dissociative attachment here is e⁻ + MoOF2 → MoOF + F⁻, at 2.25 eV. It's the lowest in the other methods too."]}, "structures": [{"species": "MoOF2", "spin": "triplet", "⟨S²⟩_in_ωB97M-V": 2.01, "spins_relaxed": ["singlet", "triplet"], "electronic_energies_of_other_low_spins_over_this_one_eV": {"singlet": {"ωB97M-V": 0.26, "PBE0-D3(BJ)": 0.29, "r²SCAN-D4": 0.19, "B2GP-PLYP-D3(BJ)": 0.26, "note": "This is a mixture of spins (⟨S²⟩ is 0.84 in ωB97M-V), so the pure singlet's gap may differ much. It's probably about twice as large."}}, "in_ωB97X-D3(BJ)": {"parts": [{"part": "Mo", "count": 1, "Hirshfeld_charge_e": 0.9, "Hirshfeld_spin": 1.89}, {"part": "O", "count": 1, "distances_Å": {"Mo–O": 1.648}, "Hirshfeld_charge_e": -0.33, "Hirshfeld_spin": -0.04}, {"part": "F", "count": 2, "distances_Å": {"Mo–F": 1.878}, "Hirshfeld_charge_e": -0.29, "Hirshfeld_spin": 0.08}], "angles_degrees": {"F–Mo–F": [116], "F–Mo–O": [122]}, "zero_point_energy_eV": 0.184, "harmonic_wavenumbers_cm⁻¹": "151 168 212 658 669 1103", "atoms_Å": "Mo 0.000 0.000 0.000; O 0.758 -0.962 -1.103; F -0.020 1.872 -0.152; F -0.899 -0.704 1.492"}}, {"species": "MoOF2⁺", "spin": "doublet", "⟨S²⟩_in_ωB97M-V": 0.75, "spins_relaxed": ["doublet", "quartet"], "starts_relaxed": {"by the learned potential": 24, "by DFT": 9}, "in_ωB97X-D3(BJ)": {"parts": [{"part": "Mo", "count": 1, "Hirshfeld_charge_e": 1.36, "Hirshfeld_spin": 0.93}, {"part": "O", "count": 1, "distances_Å": {"Mo–O": 1.613}, "Hirshfeld_charge_e": -0.13, "Hirshfeld_spin": -0.01}, {"part": "F", "count": 2, "distances_Å": {"Mo–F": 1.787}, "Hirshfeld_charge_e": -0.12, "Hirshfeld_spin": 0.04}], "angles_degrees": {"F–Mo–F": [117], "F–Mo–O": [110]}, "zero_point_energy_eV": 0.213, "harmonic_wavenumbers_cm⁻¹": "150 223 280 779 816 1183", "atoms_Å": "Mo 0.000 0.000 0.000; O 0.345 -0.895 -1.297; F -0.363 1.680 -0.489; F -1.224 -0.824 1.009"}}, {"species": "MoOF2⁻", "spin": "doublet", "⟨S²⟩_in_ωB97M-V": 0.76, "spins_relaxed": ["doublet", "quartet"], "electronic_energies_of_other_low_spins_over_this_one_eV": {"quartet": {"ωB97M-V": 0.41, "PBE0-D3(BJ)": 0.24, "r²SCAN-D4": 0.26, "B2GP-PLYP-D3(BJ)": 0.44}}, "starts_relaxed": {"by the learned potential": 40, "by DFT": 16}, "in_ωB97X-D3(BJ)": {"parts": [{"part": "Mo", "count": 1, "Hirshfeld_charge_e": 0.24, "Hirshfeld_spin": 0.94}, {"part": "O", "count": 1, "distances_Å": {"Mo–O": 1.679}, "Hirshfeld_charge_e": -0.48, "Hirshfeld_spin": -0.03}, {"part": "F", "count": 2, "distances_Å": {"Mo–F": 1.932}, "Hirshfeld_charge_e": -0.38, "Hirshfeld_spin": 0.05}], "angles_degrees": {"F–Mo–F": [115], "F–Mo–O": [123]}, "zero_point_energy_eV": 0.167, "harmonic_wavenumbers_cm⁻¹": "156 181 201 555 570 1026", "atoms_Å": "Mo 0.000 0.000 0.000; O 0.739 -0.954 -1.168; F -0.047 1.929 -0.106; F -0.870 -0.743 1.557"}}], "notes_on_the_results": {"doubts": ["ωB97M-V is 0.48 eV from CCSD(T) for e⁻ + MoOF2 → MoF2⁺ + O⁻ + e⁻ (and over 0.35 eV for 1 more threshold), so the main value is unsure.", "CCSD(T) is unsure, since its triples move it by 0.76 eV for e⁻ + MoOF2 → MoF2 + O⁺ + 2 e⁻ (and over 0.6 eV for 3 more thresholds).", "The quartet of MoF2⁻ lies too close to its sextet to be sure of its spin."]}, "run_times": ["ωB97X-D3(BJ) relaxations of a neutral species, with its vibrations, and its single points in four functionals and with spin–orbit coupling, and its ions at that structure, its Hartree–Fock orbitals and its dipole in small fields, in PySCF, 5 runs (1 to 4 atoms): 14 to 440 s each on 4 vCPUs (AMD EPYC).", "CCSD(T) in a quadruple-zeta basis, in PySCF, 6 runs (4 atoms): 278 to 771 s each on 16 vCPUs (AMD EPYC).", "search over the ions' shapes, conformers and spins, with the learned potential OrbMol-v2, 3 runs (3 to 4 atoms): 20 to 26 s each on 4 vCPUs (AMD EPYC, Intel Xeon).", "ωB97X-D3(BJ) relaxations of a cation, with its vibrations, and its single points in four functionals and with spin–orbit coupling, in PySCF, 5 runs (1 to 4 atoms): 7 to 362 s each on 4 vCPUs (AMD EPYC, Intel Xeon).", "ωB97X-D3(BJ) relaxations of an anion, with its vibrations, and its single points in four functionals and with spin–orbit coupling, in PySCF, 5 runs (1 to 4 atoms): 10 to 680 s each on 4 vCPUs (AMD EPYC, Intel Xeon).", "CCSD(T) in a quadruple-zeta basis, in PySCF, 12 runs (3 atoms): 98 to 427 s each on 8 vCPUs (AMD EPYC, Intel Xeon).", "CCSD(T) in a quadruple-zeta basis, in PySCF, 6 runs (1 atoms): 5 to 10 s each on 4 vCPUs (AMD EPYC)."]}